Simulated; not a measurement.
{"formula": "C15H11NO3", "space_group": "P-1", "property": "spin–orbit splittings at the band edges", "method": {"name": "r²SCAN with spin–orbit coupling", "program": "dft", "known_error": "In our tests on 11 semiconductors with no atom heavier than tellurium, r²SCAN's split-off energies were typically 5% under the measured ones (in Carrier and Wei, arXiv:cond-mat/0403409), while its gaps are usually too narrow, and its spin splittings have had only one test against measurement (Sakano et al., arXiv:1205.3005)."}, "notes": ["The bands, and so the gap, were made self-consistent with spin–orbit coupling, with no atom moved.", "The crystal has an inversion, which with time reversal keeps every level twofold, so no band's spins are split.", "Coordinates of k are in the reciprocal axes of the conventional cell.", "The remaining notes are on the crystal's structure and ground state.", "In a crystal of molecules, the gap in r²SCAN+rVV10 was typically 35 to 45% narrower than by G₀W₀ in our tests."], "structure": {"cell": {"a": 6.37, "b": 9.653, "c": 10.149, "alpha": 66, "beta": 74.45, "gamma": 75.82}, "sites": [["C", "2i", 0.0277, 0.2021, 0.4438], ["C", "2i", 0.0171, 0.3388, 0.8009], ["C", "2i", 0.0369, 0.3143, 0.9417], ["C", "2i", 0.0655, 0.8484, 0.4086], ["C", "2i", 0.092, 0.7843, 0.6599], ["C", "2i", 0.1147, 0.7454, 0.9146], ["C", "2i", 0.1871, 0.3961, 0.6854], ["C", "2i", 0.1979, 0.3168, 0.1215], ["C", "2i", 0.2202, 0.3488, 0.9647], ["C", "2i", 0.28, 0.8834, 0.3599], ["C", "2i", 0.3072, 0.8201, 0.6114], ["C", "2i", 0.3718, 0.4298, 0.7095], ["C", "2i", 0.3733, 0.9367, 0.2023], ["C", "2i", 0.3901, 0.4072, 0.8503], ["C", "2i", 0.3994, 0.8677, 0.4635], ["H", "2i", 0.0295, 0.1364, 0.6716], ["H", "2i", 0.1251, 0.6873, 0.2186], ["H", "2i", 0.1348, 0.8641, 0.887], ["H", "2i", 0.1929, 0.2295, 0.4069], ["H", "2i", 0.1755, 0.4154, 0.5743], ["H", "2i", 0.2789, 0.676, 0.9115], ["H", "2i", 0.3717, -0.0029, 0.9437], ["H", "2i", 0.4036, 0.8088, 0.6892], ["H", "2i", 0.4346, 0.105, 0.5731], ["H", "2i", 0.5006, 0.4759, 0.6174], ["H", "2i", 0.4718, 0.5621, 0.1297], ["O", "2i", 0.27, 0.9475, 0.11], ["O", "2i", 0.3274, 0.3361, 0.1803], ["O", "2i", 0.4272, 0.0277, 0.8334], ["N", "2i", 0.0016, 0.7385, 0.8094]], "relaxed_in": "r²SCAN+rVV10", "starting_structure": "a measured one from the Crystallography Open Database"}, "values": {"r²SCAN_gap_without_the_coupling_eV": 2.93, "r²SCAN_gap_with_the_coupling_eV": 2.93, "valence_top_at": "Γ", "conduction_bottom_at": "near k = (0.17, 0.08, 0.5)", "valence_spin_splitting_meV": 0, "valence_spin_splitting_coefficient_α_eV_Å": 0, "conduction_spin_splitting_meV": 0, "conduction_spin_splitting_coefficient_α_eV_Å": 0}, "ground_state": {"method": "r²SCAN+rVV10", "program": "dft", "energy_above_hull_meV_per_atom": 173, "magnetic_order": "none"}, "notes_on_the_results": {"notes": ["Without the coupling, neither edge is a threefold level that lies clear of the other bands, so no split-off energy is given.", "The remaining notes are on the crystal's structure and ground state.", "Its volume ends 7% smaller than in the measured structure from which it began. The calculation leaves out thermal and zero-point expansion."]}, "run_times": {"this_property": ["r²SCAN single point, 2 runs (60 atoms): 16 s (24 k-points) and 19 s (72 k-points) on 16 vCPUs (Intel Xeon).", "r²SCAN single point with band energies, 4 runs (60 atoms, 24 k-points): from 7 s (bands at 17 k-points) to 44 s (bands at 84 k-points) on 16 vCPUs, summing to 85 s.", "r²SCAN+SOC single point with band energies (60 atoms, 24 k-points, with a search for the band edges over many further k-points): 20 s on 16 vCPUs (AMD EPYC).", "Together these used 37 vCPU-minutes."]}}